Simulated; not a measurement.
{"formula": "Li2SrSnBr6", "space_group": "C2/c", "property": "Bader charges", "method": {"name": "r²SCAN+rVV10, with Bader's analysis of the density", "program": "our DFT code", "known_error": "In our tests on over 100 crystals, our DFT code's and VASP's mean charges of an element differed by 0.01 e in the median, and by about 0.3 e at most, in perchlorates, where our DFT code's match a calculation with all the electrons."}, "notes": ["A Bader charge is not an oxidation state: in a salt it's usually smaller, and in an alloy it also counts how the atoms share the space.", "Our own script averages the atoms' charges, and gives any maximum of the density on a bond between two like atoms of a non-metal or metalloid to those atoms.", "The values leave out spin–orbit coupling.", "The remaining notes are on the crystal's structure and ground state.", "The gap of a halide in r²SCAN+rVV10 is typically 25 to 35% too narrow, by our tests.", "With spin–orbit coupling a gap in r²SCAN+rVV10 is usually too narrow, so it needn't be nearer the real one than the gap without."], "values": {"mean_charges_e": {"Li": 0.9, "Sr": 1.59, "Sn": 1.21, "Br": -0.77}, "mean_basin_volumes_Å3": {"Li": 3.9, "Sr": 19.5, "Sn": 24.3, "Br": 43.3}}, "structure": {"cell": {"a": 13.033, "b": 12.995, "c": 7.563, "beta": 100.44}, "sites": [["Li", "8f", 0.174, 0.0838, 0.3143], ["Sr", "4e", 0, 0.4031, 0.25], ["Sn", "4e", 0, 0.7793, 0.25], ["Br", "8f", 0.1256, 0.4182, 0.6274], ["Br", "8f", 0.1281, 0.2379, 0.118], ["Br", "8f", 0.13, 0.0758, 0.6271]], "relaxed_in": "r²SCAN+rVV10", "starting_structure": "a calculated one from the Alexandria database"}, "ground_state": {"method": "r²SCAN+rVV10", "program": "our DFT code", "energy_above_hull_meV_per_atom": 57, "magnetic_order": "none"}, "run_times": {"this_property": ["Our DFT code, r²SCAN+rVV10 single point with Bader charges (20 atoms, 75 k-points): 24 s on 16 vCPUs (Intel Xeon)."]}}